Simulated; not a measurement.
{"formula": "SrMgAl3", "space_group": "I-4m2", "property": "relaxed structure and formation energy", "method": {"name": "r²SCAN", "program": "dft", "known_error": "On alloys and other crystals with few anions or none in our tests, it missed measured formation enthalpies by 0.05 eV per atom and volumes by 1.5% on average. Its competing phases and elements may have used any of our builds. Put on one zero, their energies agreed within 0.13 meV per atom in nine of ten, but about one magnetic run in fifty ended in another state."}, "notes": ["A learned potential took the relaxation's first steps, and DFT finished it. No distortion of lower symmetry was looked for, except any that an order of spins or orbitals brings, so the crystal may be unstable against one.", "The hull is built from a list of measured and predicted phases of these elements, in the same method. Most of those were relaxed by a learned potential and then loosely by DFT, which in a few left the potential's cell as it was.", "The states at the Fermi level are averaged over about 0.1 eV.", "A label such as Al1 counts that element's sites, in the structure's order.", "The formation energy is relative to fcc Sr (ferromagnetic in r²SCAN, unlike the real metal; the moments lower that metal by about 8 meV per Sr atom), hcp Mg and fcc Al.", "Our list of phases has no other structure of this formula, so none was compared."], "values": {"formation_energy_eV_per_atom": -0.229, "energy_above_hull_meV_per_atom": 0, "cohesive_energy_eV_per_atom": 3.09, "band_gap_eV": 0.0, "states_at_fermi_level_per_eV_per_atom": 0.27, "unenhanced_sommerfeld_coefficient_mJ_per_K2_per_mol_of_atoms": 0.63, "density_g_per_cm3": 2.72, "volume_Å3_per_atom": 23.59, "magnetic_order": "none", "dimensions_of_bonding": 3, "is_polar": false, "nearest_neighbours_Å": {"Al–Al": 2.62, "Mg–Al": 2.77, "Sr–Al": 3.42}, "neighbours": {"Sr": "12 Al (8 at 3.42 and 4 at 3.70 Å) and 4 Mg at 3.70 Å", "Mg": "8 Al (4 at 2.77 and 4 at 3.16 Å) and 4 Sr at 3.70 Å [distorted cuboctahedron]", "Al1": "4 Al at 2.77 Å, 4 Mg at 3.16 Å and 4 Sr at 3.70 Å [distorted cuboctahedron]", "Al2": "3 Al (1 at 2.62 and 2 at 2.77 Å), 2 Mg at 2.77 Å and 4 Sr at 3.42 Å"}, "lowest_mixture_of_other_formulas": [{"formula": "Sr2MgAl7", "space_group": "P-4m2", "share_of_atoms": 0.764, "formation_energy_eV_per_atom": -0.247, "structure_is_from": "OQMD"}, {"formula": "Sr2Mg17", "space_group": "P6_3/mmc", "share_of_atoms": 0.138, "formation_energy_eV_per_atom": -0.053, "structure_is_from": "the Materials Project"}, {"formula": "SrAl2", "space_group": "Imma", "share_of_atoms": 0.098, "formation_energy_eV_per_atom": -0.3, "structure_is_from": "the Materials Project"}], "energy_above_that_mixture_meV_per_atom": -4}, "structure": {"cell": {"a": 4.473, "c": 11.788}, "sites": [["Sr", "2a", 0, 0, 0], ["Mg", "2c", 0, 0.5, 0.25], ["Al", "2d", 0, 0.5, 0.75], ["Al", "4e", 0, 0, 0.389]], "relaxed_in": "r²SCAN", "before_relaxation": {"source": "a calculated one from the Open Quantum Materials Database", "space_group": "I-4m2", "cell": {"a": 4.476, "c": 11.799}, "sites": [["Sr", "2a", 0, 0, 0], ["Mg", "2c", 0, 0.5, 0.25], ["Al", "2d", 0, 0.5, 0.75], ["Al", "4e", 0, 0, 0.3891]]}}, "notes_on_the_results": {"notes": ["The relaxed crystal is itself among the listed phases, one built by analogy with a form of SrMgIn₃.", "No moments survive from a start with parallel spins."]}, "run_times": {"relaxation_and_ground_state": ["The learned potential PET-MAD, first guess at the structure, which DFT may not use (5 atoms): 15 s on 4 vCPUs (AMD EPYC).", "r²SCAN single point, 4 runs (5 atoms): from 5 s (256 k-points, light settings) to 10 s (864 k-points) on 4 vCPUs (AMD EPYC), summing to 30 s.", "r²SCAN relaxation (5 atoms, 400 k-points, 5 steps): 13 s on 4 vCPUs (AMD EPYC).", "r²SCAN relaxation (5 atoms, 864 k-points, 5 steps): 8 s on 16 vCPUs (AMD EPYC).", "r²SCAN single point with band energies (5 atoms, 400 k-points, bands at 172 k-points): 11 s on 4 vCPUs (AMD EPYC).", "Together these used 6.7 vCPU-minutes."]}}